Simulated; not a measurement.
{"material": "amorphous SiO₂/largely crystalline HfO₂ with an oxide layer of 50% Dy and 50% Lu", "family": "dipole layers between amorphous silica and largely crystalline hafnia", "design": {"dopant": "Lu", "codopant": "Dy", "share": 50}, "added_cations_1e14_per_cm2": {"Dy": 3.63, "Lu": 3.63}, "method": "Learned potentials made this structure. NEP89 quenched the two films, and PET-MAD relaxed them, and then, with every mass set to 25 u, melted the middle of the stack at 5000 K, held it at 3200 K for 4.5 ps, cooled it to 1400 K in 9 ps and then to 100 K, and relaxed it. r²SCAN in our DFT code at 500 eV (PAW, Γ point, dipole correction) then relaxed it for up to 12 steps, towards 0.12 eV/Å. Atoms tagged 0 stayed where the potentials put them, and those tagged 2 moved as one body. The undoped stacks' and crystalline oxides' values were calculated beforehand in our DFT code, with the same PAW files. A threshold shift is the vacuum step of a blank, which is the same stack with a layer of HfO₂, less this stack's. The learned potential is poor for open 4f shells, so it melted Y in place of Dy, and only the DFT relaxation tells the two apart. There Dy is trivalent, with its 4f electrons held in the core, so their levels are left out of the gap.", "check_against_measurements": "This method missed its check: for six elements, differences between mean shifts were 0.32 V off, where 0.25 was allowed and predicting no change gives 0.44. That supports a large change's direction, and not its size. The other quantities are unchecked. Measured with Dy alone, in other stacks: about −0.25 V from a 1 nm cap, of which an unknown share reached the interface (Van Elshocht et al., Journal of Vacuum Science and Technology B 27, 209, 2009). No measured shift was compared for Lu.", "limits": "There is no silicon channel, gate metal or fixed charge, and the layer was put at the interface by hand. The potentials have no explicit long-range electrostatics. PET-MAD's energies favour large dipoles more than r²SCAN's do, so it probably exaggerates differences between layers. The slab's free faces can set its gap. The melt's height is fixed by an assumed volume for each oxide, which the added thickness mostly repeats.", "note": "This is one small glass. Its step scatters from glass to glass by 0.6 to 1.2 V, depending on the layer, so only the mean of many is a prediction. A state's shares are as our DFT code divides it among the atoms, and another division would give other shares.", "caution": "Some of these results are doubtful; see the notes after them.", "zero_of_the_shifts": "The blank only adds HfO₂ to HfO₂, which should shift nothing, yet its vacuum step lies 0.26 ± 0.05 V from that of the stack with no layer, for an unknown cause. So the zero of these shifts is unsure by about that much, and those from the blank were mostly more negative than the measured ones.", "threshold_shift_of_all_cells_V": {"mean": -0.386, "standard_error": 0.072, "cells": 128, "mean_from_the_stack_with_no_layer": -0.121}, "r2SCAN": {"vacuum_step_hafnia_less_silica_eV": 0.423, "slab_gap_eV": 3.338, "highest_filled_state_shares": {"Si": 0.0, "O": 0.94, "Hf": 0.04, "Dy": 0.0, "Lu": 0.01}, "lowest_empty_state_shares": {"Si": 0.19, "O": 0.69, "Hf": 0.01, "Dy": 0.08, "Lu": 0.03}, "threshold_shift_V": -2.264, "largest_force_left_eV_per_angstrom": 0.07, "dopants": {"Dy": {"effective_coordination_number": 4.61, "oxygen_bond_angstrom": 2.236, "share_of_its_oxygens_on_Si": 0.47, "share_of_its_oxygens_on_Hf": 0.47}, "Lu": {"effective_coordination_number": 4.71, "oxygen_bond_angstrom": 2.173, "share_of_its_oxygens_on_Si": 0.47, "share_of_its_oxygens_on_Hf": 0.59}}, "Si_O_Si_bridges": 42, "oxygens_on_one_Si": 12, "O_O_bonds": 0}, "structure_from_the_learned_potentials": {"cell_angstrom": [10.5, 10.5, 29.0], "elements": "Si O O O O Si Si O O O Si O Si O O Si Si O Si Si O O O O O O O Si O O Si O O O O O O O Si O Si Si O O Si O Si O O O O Si O O O O Si O O O Si O O Si O O Si O O Si Si Si O O O O Hf O O Hf Hf O O O O O Hf O O O O O Hf O O O Hf O O O O O O Hf O O Hf Hf Hf O O O O O Hf O O Hf Hf Hf O O Hf O O Hf O O O O Hf Hf O O Hf O Hf O Hf Hf O Hf Hf O Dy Dy O O Dy O Dy O Lu Lu O O O Lu O O O O Lu O", "tags": "11111010010010001101010101001101001111001001101010010010000111100101101111211121121112111212112221221111212212122111111222222121212211222212222211111111111111111111", "positions_angstrom": [[8.962, 0.197, 11.912], [8.752, 7.503, 13.499], [2.181, 6.331, 12.625], [0.875, 8.402, 14.997], [7.831, 5.128, 12.805], [1.683, 9.349, 5.827], [9.118, 6.965, 9.452], [3.358, 4.165, 8.423], [4.925, 0.256, 5.585], [6.774, 7.262, 11.708], [9.61, 0.079, 6.012], [5.833, 0.377, 8.052], [2.929, 1.711, 11.366], [0.012, 7.313, 8.704], [5.95, 8.423, 5.256], [5.747, 9.278, 8.322], [8.769, 2.402, 9.814], [10.234, 4.206, 12.106], [7.364, 8.308, 6.1], [4.028, 3.14, 13.816], [2.105, 6.207, 7.671], [10.302, 2.923, 9.84], [8.967, 1.576, 5.834], [9.325, 1.15, 13.104], [4.511, 8.769, 7.376], [5.857, 9.015, 9.923], [7.072, 8.589, 7.683], [4.584, 9.181, 5.782], [8.416, 8.316, 9.958], [1.748, 2.793, 11.649], [1.116, 0.447, 8.132], [4.01, 1.919, 12.572], [8.209, 4.13, 6.524], [3.106, 8.949, 5.104], [9.314, 6.005, 17.845], [4.113, 7.934, 12.261], [8.664, 0.976, 10.519], [7.584, 9.746, 11.992], [8.014, 2.541, 6.756], [8.266, 6.064, 8.424], [7.416, 6.676, 13.089], [0.682, 6.831, 7.299], [0.907, 7.991, 6.221], [3.109, 9.925, 15.118], [7.119, 8.612, 10.888], [1.533, 2.036, 8.117], [1.629, 9.717, 15.693], [8.243, 2.182, 8.328], [1.443, 4.901, 9.959], [2.145, 10.183, 7.139], [6.48, 2.259, 6.348], [1.226, 9.777, 11.058], [10.131, 0.107, 7.569], [10.202, 5.732, 6.643], [2.575, 3.313, 14.513], [7.892, 6.78, 5.93], [8.597, 5.654, 6.874], [3.987, 2.076, 7.157], [8.492, 9.428, 5.692], [9.272, 6.028, 10.77], [0.742, 3.767, 10.84], [3.412, 6.472, 10.06], [8.0, 3.589, 10.655], [5.31, 1.259, 6.789], [0.48, 10.253, 5.133], [3.458, 1.929, 9.848], [3.064, 2.584, 8.356], [1.138, 10.421, 9.612], [2.336, 0.243, 11.783], [2.675, 5.5, 8.99], [2.911, 7.261, 11.449], [8.738, 4.706, 11.555], [6.649, 0.078, 15.01], [8.909, 0.43, 18.321], [1.963, 9.282, 22.082], [7.811, 7.976, 19.592], [5.902, 6.064, 16.598], [5.184, 3.96, 17.445], [8.961, 9.282, 22.081], [0.188, 7.429, 17.069], [1.855, 9.489, 19.314], [3.713, 8.955, 23.895], [3.127, 7.816, 19.67], [8.685, 3.013, 17.921], [0.424, 10.276, 20.31], [1.959, 1.309, 21.881], [9.285, 4.387, 16.537], [0.162, 5.331, 20.304], [4.09, 5.876, 15.764], [5.462, 4.03, 22.081], [6.716, 2.641, 19.778], [8.963, 4.033, 22.084], [5.061, 7.518, 19.96], [5.499, 9.234, 19.128], [3.712, 1.262, 23.835], [0.211, 6.515, 23.845], [3.714, 10.394, 22.364], [4.642, 4.427, 13.119], [7.212, 6.513, 23.84], [1.963, 4.033, 22.079], [0.508, 7.674, 19.13], [7.271, 0.16, 20.255], [4.163, 2.575, 19.734], [5.432, 4.187, 19.418], [0.215, 3.704, 23.894], [5.538, 6.246, 18.561], [5.462, 7.809, 23.471], [0.211, 10.396, 22.365], [7.454, 9.426, 18.312], [7.211, 3.704, 23.896], [9.077, 8.725, 16.878], [0.211, 8.957, 23.894], [8.96, 1.31, 21.884], [3.867, 5.374, 20.29], [1.913, 5.999, 19.518], [0.06, 2.374, 19.653], [0.657, 3.386, 16.413], [5.393, 0.893, 19.636], [8.585, 1.822, 19.753], [8.961, 7.81, 23.471], [8.963, 6.561, 21.887], [3.714, 6.513, 23.843], [5.462, 2.558, 23.47], [5.46, 1.308, 21.884], [0.212, 1.263, 23.837], [2.093, 2.212, 19.871], [7.21, 8.955, 23.895], [1.824, 6.151, 17.473], [5.46, 6.556, 21.887], [10.35, 5.93, 15.446], [8.962, 2.558, 23.47], [1.961, 7.81, 23.474], [0.718, 0.574, 15.56], [7.271, 5.215, 20.237], [0.212, 5.148, 22.371], [5.463, 9.28, 22.078], [3.713, 5.147, 22.369], [7.213, 1.262, 23.841], [8.892, 6.347, 19.777], [7.213, 5.145, 22.369], [1.961, 6.561, 21.89], [1.962, 2.558, 23.466], [7.213, 10.396, 22.367], [3.712, 3.704, 23.894], [0.247, 2.346, 14.314], [4.779, 0.219, 14.121], [1.734, 8.272, 10.981], [10.271, 9.699, 11.736], [7.768, 8.786, 15.173], [3.501, 0.063, 20.248], [6.784, 2.356, 16.299], [1.96, 0.971, 18.346], [0.055, 1.562, 17.507], [2.659, 4.324, 16.735], [8.877, 2.778, 15.287], [6.565, 8.016, 16.785], [1.52, 9.155, 17.247], [4.217, 6.319, 13.731], [6.218, 0.803, 17.786], [6.327, 6.916, 14.27], [5.011, 2.308, 14.826], [2.174, 3.991, 18.833], [0.318, 6.881, 13.704], [7.331, 4.805, 16.074]]}, "structure_after_r2SCAN": {"cell_angstrom": [10.5, 10.5, 29.0], "elements": "Si O O O O Si Si O O O Si O Si O O Si Si O Si Si O O O O O O O Si O O Si O O O O O O O Si O Si Si O O Si O Si O O O O Si O O O O Si O O O Si O O Si O O Si O O Si Si Si O O O O Hf O O Hf Hf O O O O O Hf O O O O O Hf O O O Hf O O O O O O Hf O O Hf Hf Hf O O O O O Hf O O Hf Hf Hf O O Hf O O Hf O O O O Hf Hf O O Hf O Hf O Hf Hf O Hf Hf O Dy Dy O O Dy O Dy O Lu Lu O O O Lu O O O O Lu O", "tags": "11111010010010001101010101001101001111001001101010010010000111100101101111211121121112111212112221221111212212122111111222222121212211222212222211111111111111111111", "positions_angstrom": [[9.019, 0.155, 11.858], [8.8, 7.453, 13.413], [2.265, 6.301, 12.54], [1.013, 8.403, 14.829], [7.832, 5.082, 12.769], [1.683, 9.349, 5.827], [9.126, 6.949, 9.46], [3.358, 4.165, 8.423], [4.925, 0.256, 5.585], [6.808, 7.226, 11.653], [9.61, 0.079, 6.012], [5.833, 0.377, 8.052], [2.966, 1.695, 11.348], [0.012, 7.313, 8.704], [5.95, 8.423, 5.256], [5.747, 9.278, 8.322], [8.808, 2.354, 9.81], [10.271, 4.188, 12.094], [7.364, 8.308, 6.1], [4.163, 3.111, 13.728], [2.105, 6.207, 7.671], [10.337, 2.893, 9.839], [8.967, 1.576, 5.834], [9.451, 1.172, 12.964], [4.511, 8.769, 7.376], [5.87, 9.02, 9.918], [7.072, 8.589, 7.683], [4.584, 9.181, 5.782], [8.429, 8.307, 9.939], [1.809, 2.804, 11.627], [1.116, 0.447, 8.132], [4.101, 1.888, 12.49], [8.209, 4.13, 6.524], [3.106, 8.949, 5.104], [9.466, 5.972, 17.738], [4.186, 7.941, 12.213], [8.726, 0.89, 10.432], [7.614, 9.738, 11.968], [8.014, 2.541, 6.756], [8.266, 6.064, 8.424], [7.452, 6.64, 13.036], [0.682, 6.831, 7.299], [0.907, 7.991, 6.221], [3.265, 9.892, 14.994], [7.136, 8.6, 10.877], [1.533, 2.036, 8.117], [1.777, 9.688, 15.556], [8.243, 2.182, 8.328], [1.445, 4.905, 9.949], [2.145, 10.183, 7.139], [6.48, 2.259, 6.348], [1.255, 9.75, 11.042], [10.131, 0.107, 7.569], [10.202, 5.732, 6.643], [2.715, 3.284, 14.425], [7.892, 6.78, 5.93], [8.597, 5.654, 6.874], [3.987, 2.076, 7.157], [8.492, 9.428, 5.692], [9.288, 5.982, 10.748], [0.772, 3.752, 10.835], [3.469, 6.465, 10.012], [8.039, 3.52, 10.665], [5.31, 1.259, 6.789], [0.48, 10.253, 5.133], [3.476, 1.894, 9.818], [3.064, 2.584, 8.356], [1.142, 10.4, 9.598], [2.326, 0.251, 11.765], [2.675, 5.5, 8.99], [2.994, 7.262, 11.406], [8.766, 4.659, 11.55], [6.816, 0.051, 14.936], [9.034, 0.416, 18.181], [2.108, 9.233, 21.961], [7.944, 7.923, 19.477], [6.036, 6.01, 16.515], [5.425, 3.897, 17.338], [9.106, 9.233, 21.96], [0.334, 7.392, 16.968], [2.004, 9.438, 19.179], [3.858, 8.907, 23.774], [3.28, 7.767, 19.533], [8.81, 3.008, 17.818], [0.586, 10.235, 20.175], [2.103, 1.26, 21.76], [9.415, 4.361, 16.441], [0.309, 5.3, 20.179], [4.206, 5.805, 15.703], [5.607, 3.981, 21.96], [6.866, 2.592, 19.685], [9.108, 3.985, 21.963], [5.207, 7.478, 19.851], [5.637, 9.189, 19.021], [3.856, 1.214, 23.714], [0.356, 6.466, 23.724], [3.858, 10.346, 22.243], [4.738, 4.416, 13.022], [7.357, 6.465, 23.719], [2.108, 3.985, 21.958], [0.671, 7.644, 19.0], [7.426, 0.106, 20.129], [4.307, 2.53, 19.605], [5.589, 4.133, 19.322], [0.36, 3.655, 23.773], [5.69, 6.192, 18.466], [5.606, 7.761, 23.35], [0.356, 10.348, 22.244], [7.595, 9.394, 18.225], [7.356, 3.655, 23.775], [9.225, 8.681, 16.775], [0.356, 8.909, 23.773], [9.104, 1.261, 21.763], [4.008, 5.323, 20.173], [2.065, 5.949, 19.412], [0.208, 2.321, 19.523], [0.777, 3.345, 16.292], [5.527, 0.844, 19.526], [8.73, 1.783, 19.645], [9.106, 7.761, 23.35], [9.108, 6.512, 21.766], [3.858, 6.465, 23.722], [5.606, 2.509, 23.349], [5.604, 1.26, 21.763], [0.356, 1.215, 23.716], [2.239, 2.136, 19.76], [7.355, 8.906, 23.774], [1.949, 6.1, 17.355], [5.604, 6.508, 21.766], [10.484, 5.905, 15.319], [9.107, 2.51, 23.349], [2.106, 7.762, 23.354], [0.874, 0.548, 15.429], [7.423, 5.164, 20.118], [0.357, 5.1, 22.251], [5.608, 9.231, 21.958], [3.858, 5.099, 22.248], [7.358, 1.214, 23.72], [9.031, 6.302, 19.674], [7.357, 5.097, 22.248], [2.106, 6.512, 21.769], [2.107, 2.51, 23.346], [7.358, 10.348, 22.246], [3.857, 3.656, 23.774], [0.369, 2.326, 14.229], [4.959, 0.202, 14.048], [1.82, 8.27, 10.922], [10.296, 9.606, 11.703], [7.893, 8.736, 15.115], [3.629, 0.027, 20.122], [6.939, 2.333, 16.241], [2.105, 0.931, 18.207], [0.194, 1.524, 17.396], [2.76, 4.272, 16.638], [9.008, 2.734, 15.19], [6.7, 7.962, 16.697], [1.676, 9.111, 17.099], [4.266, 6.289, 13.696], [6.35, 0.769, 17.686], [6.369, 6.895, 14.206], [5.168, 2.289, 14.716], [2.324, 3.939, 18.718], [0.39, 6.882, 13.59], [7.498, 4.82, 15.935]]}, "notes_on_the_results": {"known_limit": "Where our DFT code holds a lanthanide's 4f shell in the core, it uses pslibrary's PAW files with an added f projector. That projector was set by agreement with VASP, so a repeat in VASP isn't wholly independent. "}, "run_times": ["melt and quench of 2 cells with the learned potential PET-MAD, 64 runs (164 atoms): 3,044 to 5,144 s each on 4 vCPUs (AMD EPYC).", "r²SCAN relaxation in our DFT code, 128 runs (164 atoms): 127 to 1,263 s each on 16 vCPUs (AMD EPYC, Intel Xeon).", "HSE06 single point in our DFT code, 4 runs (164 atoms): 567 to 900 s each on 16 vCPUs (AMD EPYC)."]}